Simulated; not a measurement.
{"formula": "BaYAg10", "space_group": "Pmmm", "property": "plasma frequency and Fermi velocity", "method": {"name": "r²SCAN", "program": "The DFT code and BoltzTraP2 26.3.1", "known_error": "In our tests on 28 metals, its plasma frequencies missed the measured ones by 13% in the median and were mostly too high, most of all in the magnets Fe and FeSn, at 1.7 and 2.6 times the measured."}, "notes": ["BoltzTraP2 interpolated the bands from 6770 irreducible k-points. The sums over the Fermi surface are at 300 K, without spin–orbit coupling. The plasma frequency is Drude's, unscreened. All electrons are taken to have one mean free path λ, which isn't calculated. Correlations that make electrons heavier are left out."], "structure": {"cell": {"a": 4.624, "b": 5.662, "c": 9.843}, "sites": [["Ba", "1a", 0, 0, 0], ["Y", "1g", 0, 0.5, 0.5], ["Ag", "1d", 0.5, 0, 0.5], ["Ag", "1f", 0.5, 0.5, 0], ["Ag", "2q", 0, 0, 0.3439], ["Ag", "2r", 0, 0.5, 0.183], ["Ag", "4v", 0.5, 0.2559, 0.2607]], "relaxed_in": "r²SCAN", "starting_structure": "a calculated one from the Alexandria database"}, "values": {"plasma_frequency_eV": 4.54, "rms_fermi_velocity_1e5_m_per_s": 5.8, "resistivity_times_mean_free_path_1e-16_ohm_m2": 15.8, "lowest_plasma_frequency_eV": 3.36, "highest_plasma_frequency_eV": 6.12, "resistivity_times_mean_free_path_along_best_axis_1e-16_ohm_m2": 9.98, "resistivity_times_mean_free_path_along_worst_axis_1e-16_ohm_m2": 23.6}, "ground_state": {"method": "r²SCAN", "program": "dft", "energy_above_hull_meV_per_atom": 46, "magnetic_order": "none"}, "notes_on_the_results": {"notes": ["The plasma frequency is 6.12 eV along a, 3.62 along c and 3.36 along b, with a root mean square of 4.54. On their own k-mesh, these sums have 0.50 states per eV and atom at the Fermi level.", "The resistivity times λ is 9.98 × 10⁻¹⁶ Ω m² along a, 21.1 along c and 23.6 along b, with a harmonic mean of 15.8."]}, "run_times": {"this_property": ["r²SCAN single point with band energies, 24 runs (12 atoms, 180 k-points): from 11 s (bands at 60 k-points) to 83 s (bands at 609 k-points) on 16 vCPUs, summing to 19 min.", "BoltzTraP2, band interpolation and Boltzmann transport, 5 runs (12 atoms, 8 bands): from 6 s (60 irreducible k-points) to 33 s (2,436 irreducible k-points) on 4 vCPUs (Intel Xeon), summing to 60 s.", "BoltzTraP2, band interpolation and Boltzmann transport (12 atoms, 8 bands, 6,770 irreducible k-points): 2.5 min on 32 vCPUs (Intel Xeon).", "Together these used 6.3 vCPU-hours."]}}